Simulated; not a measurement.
{"formula": "CaMg3(CO3)4", "space_group": "R32", "property": "point defect", "of": {"defect": "Ca vacancy"}, "method": {"name": "HSE06 supercell at one k-point, with the atoms held where r²SCAN left them after a search in PBEsol, and corrected for its size", "program": "VASP 6.6.1, with our DFT code for the band gap and the permittivities, and pydefect 0.10.1 for the correction", "known_error": "This sort of defect wasn't checked systematically, but donors' levels deeper than 0.1 eV were 0.3 eV from measured ones on average, and anion vacancies' 0.5 eV; it binds localised holes less deeply than our study in r²SCAN, by up to 2 eV in the widest gaps."}, "notes": ["Charges from +2 to −2 were calculated, in a supercell of 80 atoms whose images lie 9.5 Å apart. There, at one mean-value k-point, away from Γ, VASP relaxed 26 defect structures with PBEsol, and then, with r²SCAN, the best at each charge that the defect held. A relaxation stops, often at its first step in the second functional, once it is predicted to gain under 4 meV more in the first or 8 meV in the second, and that gain is counted. One that runs out of steps may have up to 50 meV left. The size correction (after Kumagai and Oba) uses a static permittivity of 7.8 to 8.5 by axis.", "The remaining notes are on the crystal's structure and ground state.", "The gap in r²SCAN is typically 20 to 30% too narrow, by our tests."], "caution": "Some of these results are doubtful; see the notes after them.", "structure": {"cell": {"a": 9.507, "c": 7.773}, "sites": [["Ca", "3a", 0, 0, 0], ["Mg", "9d", 0.5438, 0, 0], ["C", "3b", 0, 0, 0.5], ["C", "9e", 0.4553, 0, 0.5], ["O", "9e", 0.5909, 0, 0.5], ["O", "9e", 0.8649, 0, 0.5], ["O", "18f", 0.0106, 0.2088, 0.1826]], "relaxed_in": "r²SCAN", "starting_structure": "a measured one from the Crystallography Open Database"}, "values": {"host_band_gap_eV": 7.04, "stable_charges": [0, -1, -2], "further_charges_may_be_stable": true, "transition_levels": [{"charges": "0/-1", "above_valence_band_eV": null, "below_conduction_band_eV": null}, {"charges": "-1/-2", "above_valence_band_eV": 1.32, "below_conduction_band_eV": 5.71}]}, "ground_state": {"method": "r²SCAN", "program": "our DFT code", "energy_above_hull_meV_per_atom": 5, "magnetic_order": "none"}, "notes_on_the_results": {"notes": ["VASP then ran HSE06 on two of the defect's structures and on the perfect cell, with the atoms held. Those are the states that were stable in r²SCAN or might become so, and the hybrid hasn't tested any other charge. The valence-band top is the perfect cell's highest level, moved by r²SCAN's step from its k-point to the true top, and the gap of 7.0 eV is HSE06's by our DFT code.", "As the Fermi level rises through the gap, the defect's charge goes from 0 to −1, then −2. (0/−1) isn't settled: at a charge of 0, a further hole may well be held like the one before it, but this method can't show by how much. (−1/−2) lies 1.32 eV above the valence-band top and 5.71 eV below the conduction-band bottom. It isn't known whether the defect can turn positive.", "Counting from the valence-band top, the study from r²SCAN's energies, in the same gap, has (0/−1) not settled; (−1/−2) at 2.49 eV. That study's energy at a charge of −1 isn't plain r²SCAN's, whose self-interaction tends to spread a carrier. The trapped hole's energy is taken from its orbital, as calculated in the same structure without that carrier.", "At a charge of −2, its 6 nearest O (at first 2.40 Å away) move about 0.15 Å outwards. At a charge of −1, with one unpaired electron and 79% of the atoms' spin on two O, its 6 nearest O (at first 2.40 Å away) move about 0.15 Å outwards.", "With self-interaction taken out, the study in r²SCAN traps a hole 2.49 eV from the valence-band top, at a charge of −1. Methods can differ by half an eV or more on such a carrier, even on one structure.", "At a charge of +2 at least one starting structure didn't settle, or rearranged the whole cell, and is left out. At a charge of 0 or above, the vacancy's holes can bond the anions around it in many ways. So further starting structures brought those anions together, or moved one towards the empty site. The most promising new structures, if any, were also relaxed in r²SCAN, and count where it finds them clearly lower. A still lower one isn't ruled out.", "HSE06 often makes so wide a gap too narrow, by a few tenths of an eV or, in the widest, by over 2 eV, so levels may lie further from one edge or both than is given, and one just inside the true gap may be missed."]}, "run_times": {"this_property": ["Our DFT code, r²SCAN single point (20 atoms, 54 k-points): 12 s on 4 vCPUs (AMD EPYC).", "Our DFT code, HSE06 single point with band energies (20 atoms, 3×3×3 k-mesh, bands at 4 k-points): 36 s on 16 vCPUs (AMD EPYC).", "Our DFT code, r²SCAN single point with band energies (20 atoms, 100 k-points, bands at 4 k-points): 14 s on 4 vCPUs (AMD EPYC).", "Our DFT code, r²SCAN DFPT Γ-point phonons, permittivity and Born charges with their ground state (20 atoms, 54 k-points, further k-points of its own for the field's response): 31 s on 16 vCPUs (AMD EPYC).", "pydefect, finite-size charge corrections, 28 runs: 2 to 4 s each on 4 vCPUs, summing to 70 s.", "Its runs, timed or not, include those on the perfect crystal, and the semilocal search for the defect's structures."]}}